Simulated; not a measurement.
{"formula": "Ni3OF5", "space_group": "P1", "property": "band gap and magnetic moments under pressure", "method": {"name": "r²SCAN+U (U = 2.4 eV on Ni), from cells of slightly less and more volume with the shape and atoms relaxed, at 0 K", "program": "dft", "known_error": "In our tests of r²SCAN on nine mostly stiff crystals without moments, the gap's dE/d ln V was on average 1.0 eV from the measured one and its dE/dP 7 meV per GPa, though a soft crystal's error per GPa can be many times that, and those tests say nothing of a magnet's slopes."}, "notes": ["The remaining notes are on the crystal's structure and ground state.", "In our tests on five chlorides and bromides, the gap in r²SCAN with a U was up to 1.5 eV too narrow. We have tested no fluoride, whose gap may be several eV too narrow.", "r²SCAN+U can choose the wrong magnetic order, or give one to a crystal that really has none."], "structure": {"cell": {"a": 5.559, "b": 5.573, "c": 7.249, "alpha": 72.25, "beta": 72.35, "gamma": 72.38}, "sites": [["Ni", "1a", 0, 0, 0], ["Ni", "1a", 0.0077, 0.9973, 0.5068], ["Ni", "1a", 0.322, 0.3189, 0.6711], ["Ni", "1a", 0.3311, 0.3239, 0.1809], ["Ni", "1a", 0.6679, 0.6579, 0.3393], ["Ni", "1a", 0.6783, 0.641, 0.8384], ["O", "1a", 0.2319, 0.2227, 0.4699], ["O", "1a", 0.9715, 0.3483, 0.8366], ["F", "1a", 0.03, 0.6316, 0.1692], ["F", "1a", 0.0984, 0.0926, 0.2069], ["F", "1a", 0.3039, 0.687, 0.5066], ["F", "1a", 0.3725, 0.9487, 0.8391], ["F", "1a", 0.4303, 0.4182, 0.877], ["F", "1a", 0.5683, 0.5534, 0.138], ["F", "1a", 0.6351, 0.0204, 0.1717], ["F", "1a", 0.6954, 0.2948, 0.5115], ["F", "1a", 0.7719, 0.7624, 0.5389], ["F", "1a", 0.9013, 0.8834, 0.8048]], "relaxed_in": "r²SCAN+U (U = 2.4 eV on Ni)", "starting_structure": "a calculated one from the Alexandria database"}, "values": {"gap_slope_with_pressure_meV_per_GPa": -31.0, "gap_slope_with_log_volume_eV": 3.74, "least_direct_gap_slope_with_log_volume_eV": 3.74, "log_moment_slope_with_log_volume": 0.04, "hydrostatic_bulk_modulus_GPa": 121}, "ground_state": {"method": "r²SCAN+U", "program": "dft", "energy_above_hull_meV_per_atom": 68, "band_gap_eV": 1.31, "magnetic_order": "antiferromagnetic"}, "notes_on_the_results": {"notes": ["With 2% less and more volume (steps of 0.02 in ln V), and the shape and atoms relaxed, in the same magnetic order, the pressure changes by +2.50 and −2.33 GPa, which is a bulk modulus of 121 GPa. Each 1% of volume changes a by 0.41%, b by 0.26% and c by 0.36%, and the angles too.", "The r²SCAN+U gap changes by −75 meV when squeezed and by +75 meV when stretched, so dE/d ln V is 3.74 eV and dE/dP is −31.0 meV per GPa.", "The gap stays direct, so the least direct gap has nearly the same slope.", "The integral of the spin density's size, which is 0.77 μB per atom, changes by −0.09% when squeezed and by +0.08% when stretched, so d ln m/d ln V is 0.04."]}, "run_times": {"this_property": ["r²SCAN+U relaxation in a fixed cell, 11 runs (36 atoms, 120 k-points, spin-polarised): from 1.9 min (2 steps) to 10 min (4 steps) on 16 vCPUs, summing to 67 min.", "r²SCAN+U single point with band energies, 3 runs (36 atoms, 120 k-points, bands at 77 k-points, spin-polarised): 99 s to 2.5 min each on 16 vCPUs, summing to 6.5 min.", "Together these used 20 vCPU-hours."]}}